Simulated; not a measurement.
{"formula": "SrP5", "space_group": "P2_1", "property": "refractive index and optical absorption", "method": {"name": "r²SCAN by independent particles, moved to HSE06's gap, without excitons, local fields, phonons or spin–orbit coupling", "program": "dft", "known_error": "In our tests on 54 crystals with direct gaps over 1.2 eV, it missed the refractive index measured below the gap by 3% on average, while Abbe numbers were about a quarter too high, and absorption near the edge was often only half the measured."}, "notes": ["The onsets share the error of HSE06's gap. In our tests on 150 semiconductors to which it gave 1 to 4 eV, HSE06 missed the measured gap by 0.3 eV on average, and was up to about 1 eV too narrow in ionic ones.", "Coordinates of k are in the reciprocal axes of the conventional cell."], "values": {"refractive_index_at_long_wavelengths": 3.14, "electronic_permittivity": 9.88, "refractive_index_at_589_nm": 3.48, "refractive_index_at_589_nm_by_polarisation": {"at 49° from a": 2.92, "at 35° from c": 3.38, "along b": 4.09}, "birefringence_at_long_wavelengths": 0.576, "birefringence_at_589_nm": 1.164, "abbe_number": null, "onset_of_direct_absorption_at_1_per_μm_eV": 1.22, "onset_above_band_gap_eV": 0.13, "onset_of_direct_absorption_at_10_per_μm_eV": 1.78, "direct_absorption_at_589_nm_per_μm": 15, "efficiency_of_an_ideal_solar_cell_0.5_μm_thick_by_direct_absorption_percent": 28.2}, "structure": {"cell": {"a": 5.68, "b": 16.725, "c": 6.023, "beta": 103.34}, "sites": [["Sr", "2a", 0.0559, 0, -0.0093], ["Sr", "2a", 0.4009, 0.77, 0.9748], ["P", "2a", 0.1009, 0.1333, 0.3414], ["P", "2a", 0.1502, 0.8582, 0.3345], ["P", "2a", 0.1598, 0.2574, 0.2699], ["P", "2a", 0.1969, 0.3227, 0.5922], ["P", "2a", 0.2855, 0.623, 0.6565], ["P", "2a", 0.2958, 0.4384, 0.4621], ["P", "2a", 0.322, 0.6253, 0.2986], ["P", "2a", 0.3214, 0.0797, 0.664], ["P", "2a", 0.3433, 0.9266, 0.6233], ["P", "2a", 0.3812, 0.5024, 0.7855]], "relaxed_in": "r²SCAN", "starting_structure": "a calculated one from the Open Quantum Materials Database"}, "ground_state": {"method": "r²SCAN", "program": "dft", "energy_above_hull_meV_per_atom": 55, "magnetic_order": "none"}, "notes_on_the_results": {"notes": ["Every transition is moved up by 0.36 eV, which makes the least direct gap 1.21 eV, as in HSE06. The band gap in HSE06 is 1.09 eV, and without phonons nothing is absorbed between the two.", "The transition across r²SCAN's least direct gap, at a point near k = (0.39, 0, −0.26), is weak: its Kane energy 2|p|²/m is 0.46 eV, as a mean over polarisations. The first transition at that point whose mean Kane energy is 1 eV or more lies 2.21 eV higher.", "Some polarisation reaches 1 per μm at 1.21 eV, and at 1.48 eV all of them do, a spread of 0.27 eV. The first polarisation lies along b and the last at 27° from c, 90° apart.", "Up to 8 eV, the mean ε₂, smoothed by 0.1 eV, has a peak of 11 at 4.8 eV.", "Light of 589 nm lies above the direct gap, so the index there is the real part of a complex one, which we haven't tested and which can change fast with the wavelength. The mean index doesn't rise from 656 nm to 486, where it is 3.43 and 3.30, so it has no Abbe number.", "Sunlight (AM1.5G) offers 44.4 mA/cm² above the band gap of 1.09 eV, of which a film 500 nm thick on a mirror, with no reflection at its front, absorbs 38.7 by direct transitions. With only the radiative loss of a perfect absorber with that gap, a film's efficiency would be 28.2%.", "The remaining notes are on the crystal's structure and ground state.", "At its size, the gap in r²SCAN is typically 20 to 40% too narrow, by our tests, and can be under half the real one."]}, "run_times": {"this_property": ["HSE06 single point with band energies (24 atoms, 30 k-points, bands at 10 k-points): 37 s on 32 vCPUs (AMD EPYC).", "r²SCAN single point with independent-particle optics (24 atoms, 72 k-points, 36-point k-mesh for the optics, 193 bands, k·p interpolation between the k-points): 64 s on 16 vCPUs (AMD EPYC).", "r²SCAN single point with independent-particle optics (24 atoms, 72 k-points, 1 k-point for the optics, 55 empty bands): 34 s on 16 vCPUs (AMD EPYC).", "Together these used 46 vCPU-minutes."]}}